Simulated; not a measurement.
{"formula": "ZrIrAl", "space_group": "Amm2", "property": "Bader charges", "method": {"name": "r²SCAN, with Bader's analysis of the density", "program": "our DFT code", "known_error": "In our tests on over 100 crystals, our DFT code's and VASP's mean charges of an element differed by 0.01 e in the median, and by about 0.3 e at most, in perchlorates, where our DFT code's match a calculation with all the electrons."}, "notes": ["Sites are numbered by element in the order of the structure's list, and are given only where an element's atoms differ by 0.05 e or more.", "A Bader charge is not an oxidation state: in a salt it's usually smaller, and in an alloy it also counts how the atoms share the space.", "Our own script averages the atoms' charges, and gives any maximum of the density on a bond between two like atoms of a non-metal or metalloid to those atoms.", "Electrons between the atoms, as in an electride, count as an atom's unless the density has a maximum there.", "The values leave out spin–orbit coupling."], "caution": "The crystal's structure or ground state is in some doubt; see the notes after the results.", "values": {"mean_charges_e": {"Zr": 1.5, "Ir": -2.41, "Al": 0.91}, "charges_of_unlike_sites_e": {"Ir1": -1.79, "Ir2": -4.16, "Ir3": -1.84, "Al1": 1.42, "Al2": 0.4}, "mean_basin_volumes_Å3": {"Zr": 14.5, "Ir": 24.9, "Al": 11.2}}, "structure": {"cell": {"a": 8.22, "b": 5.362, "c": 9.195}, "sites": [["Zr", "4c", 0.1773, 0, 0], ["Zr", "4c", 0.2905, 0, 0.3359], ["Ir", "2a", 0, 0, 0.5046], ["Ir", "2b", 0.5, 0, 0.8411], ["Ir", "4d", 0, 0.2471, 0.255], ["Al", "4c", 0.2454, 0, 0.6769], ["Al", "4e", 0.5, 0.2422, 0.0838]], "relaxed_in": "r²SCAN", "starting_structure": "a calculated one from the Materials Project"}, "ground_state": {"method": "r²SCAN", "program": "our DFT code", "energy_above_hull_meV_per_atom": 125, "magnetic_order": "none"}, "notes_on_the_results": {"notes": ["The remaining notes are on the crystal's structure and ground state.", "The crystal lies 125 meV per atom above another structure of this formula, one from Alexandria in space group Pnma."]}, "run_times": {"this_property": ["Our DFT code, r²SCAN single point with Bader charges (12 atoms, 500 k-points): 31 s on 16 vCPUs (Intel Xeon)."]}}